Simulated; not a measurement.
{"formula": "NbCo2Ir", "space_group": "Cmcm", "property": "magnetic ground state among collinear orders", "method": {"name": "r²SCAN", "program": "dft", "known_error": "On metals of V to Ni other than oxides and halides in our tests, it told rightly whether a magnet has a net moment or is an antiferromagnet in 82 of 96, made strong magnets' net moments 14% too large on average, and gave moments to 13 of 22 that have no magnetic order. Its competing phases and elements may have used any of our builds. Put on one zero, their energies agreed within 0.13 meV per atom in nine of ten, but about one magnetic run in fifty ended in another state."}, "notes": ["The moments are spins alone, and a site's is that within a sphere whose radius is about 0.4 of its atom's shortest bond.", "The values with spin–orbit coupling rest on a further run, with no atom moved and the spins started along c. All the others leave it out.", "r²SCAN puts the magnetic metals Cr, Fe and Co too low in energy beside many of their compounds, so one that has been made can seem unstable, most of all where that element is among its competing phases.", "Plain r²SCAN's moments in the antiferromagnetic metals that we tested were about right where the measured ones are large, but 1 to 2 μB too high where those are about 2 μB or less. Plain r²SCAN also gives moments, small or large, to many metals that have no magnetic order."], "caution": "Some of these results are doubtful; see the notes after them.", "structure": {"cell": {"a": 5.397, "b": 9.097, "c": 4.303}, "sites": [["Nb", "4c", 0, 0.1633, 0.25], ["Co", "8g", 0.241, 0.4184, 0.25], ["Ir", "4c", 0, 0.6585, 0.25]], "relaxed_in": "r²SCAN", "starting_structure": "a calculated one from the Open Quantum Materials Database"}, "values": {"magnetic_order": "antiferromagnetic", "kind_of_order_is_decided_in_this_method": true, "net_moment_μB_per_formula_unit": 0.0, "site_moments_μB": {"Co": [1.38, -1.38]}, "with_spin_orbit": {"sizes_of_spin_moments_μB": {"Co": 1.38}}, "without_it_on_the_same_k_points": {"sizes_of_spin_moments_μB": {"Co": 1.38}}, "list_of_orders": [{"order": "the ground state's order (spins opposed in all of the Co–Co pairs at 2.60 Å, all at 2.74 Å and half at 3.77 Å)", "energy_meV_per_magnetic_atom": -35}, {"order": "spins opposed in all of the Co–Co pairs at 2.60 Å, all at 2.74 Å and none at 3.77 Å", "energy_meV_per_magnetic_atom": -27}, {"order": "spins opposed in 1/3 of the Co–Co pairs at 2.60 Å, all at 2.74 Å and half at 3.77 Å", "energy_meV_per_magnetic_atom": -8.5}, {"order": "spins opposed in 1/3 of the Co–Co pairs at 2.60 Å, none at 2.74 Å and half at 3.77 Å", "energy_meV_per_magnetic_atom": -7.8}, {"order": "parallel spins", "energy_meV_per_magnetic_atom": 0}]}, "ground_state": {"method": "r²SCAN", "program": "dft", "energy_above_hull_meV_per_atom": 13}, "notes_on_the_results": {"notes": ["By their coarse meshes of k-points, the list's energies can be several meV off.", "Spins are opposed in all of the Co–Co pairs at 2.61 Å and in all at 2.80 Å. The spins form alternating (101) layers, 1.7 Å apart.", "This is the lowest state found from 16 collinear starts. The list's distances and energies, per Co, are from rougher runs with fewer k-points, on the structure relaxed from parallel spins. With the two compared states relaxed and with the full k-points, this state lies 43 meV per Co below parallel spins. The list leaves out further states, from −4.5 up."]}}